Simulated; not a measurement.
{"formula": "NbNi2Te2Se", "space_group": "P2_1/m", "property": "optical response and colour of a metal", "method": {"name": "r²SCAN+rVV10", "program": "dft", "known_error": "In our tests on 21 metals, its reflectance near 633 nm missed the measured one by 4 percentage points in the median, but by 19 to 28 in copper, TiN and AuAl₂, and in an earlier test by 38 in VN."}, "notes": ["The spectrum is that of independent particles, without local fields or spin–orbit coupling. The free electrons' damping isn't calculated, but taken as 0.1 eV. The transitions between bands are smeared by 0.1 eV, and their lifetimes, which would smooth peaks and dips, are left out.", "A reflectance is a flat surface's at normal incidence, and the colour is that of its mirror reflection in daylight. They and ε are means over polarisations. The film is free-standing and has that mean ε, and the sunlight is AM1.5G. The sphere is far smaller than the wavelength, and a value for a range is a mean over photon energy.", "Local fields would change ε most for light polarised perpendicular to its layers.", "The lowest plasmon is taken as the first energy at which ε₁ rises through zero with an ε₂ under 2, or under 5 if that zero is sharp. The strongest peak of energy loss can lie far higher. Over 8 eV ε₁ often grazes zero, so the plasmon can be many eV wide, and another zero could have counted. Its energy hasn't been tested against measurement."], "structure": {"cell": {"a": 7.516, "b": 3.559, "c": 10.044, "beta": 106.19}, "sites": [["Ni", "2e", 0.047, 0.25, 0.4302], ["Ni", "2e", 0.5961, 0.25, 0.0908], ["Nb", "2e", 0.2204, 0.25, 0.6932], ["Te", "2e", 0.5867, 0.25, 0.8319], ["Te", "2e", 0.9483, 0.25, 0.1661], ["Se", "2e", 0.7383, 0.25, 0.4959]], "relaxed_in": "r²SCAN+rVV10", "starting_structure": "a calculated one from the Open Quantum Materials Database"}, "values": {"unscreened_plasma_energy_of_free_electrons_eV": 1.77, "least_unscreened_plasma_energy_over_polarisations_eV": 0.56, "polarisation_of_plasmon_and_onset": "in the direction in which the crystal conducts best", "lowest_plasmon_eV": 18.41, "interband_onset_eV": null, "reflectance_percent": {"450 nm": 45, "550 nm": 43, "633 nm": 44, "650 nm": 44}, "permittivity_at_633_nm": {"ε1": 8.3, "ε2": 15}, "interband_ε2": {"0.5 eV": 30, "0.75 eV": 14, "1 eV": 11, "1.25 eV": 12, "1.5 eV": 13, "2 eV": 14, "3 eV": 11, "5 eV": 8.1}, "colour_CIELAB": {"L*": 72, "a*": -1, "b*": -2, "C*": 2}, "sunlight_absorbed_by_an_opaque_piece_percent": 56, "daylight_through_a_10_nm_film_percent": 28, "width_of_hyperbolic_range_eV": 0.0, "absorption_of_a_small_sphere_in_water_um2_per_um3": {"400 to 700 nm": 12, "700 to 1350 nm": 4.0}, "mean_interband_ε2_from_800_to_2500_nm": 14}, "ground_state": {"method": "r²SCAN+rVV10", "program": "dft", "energy_above_hull_meV_per_atom": 38, "magnetic_order": "none"}, "notes_on_the_results": {"notes": ["The free electrons' plasma energy is 1.77 eV (2.7 along b, 1.3 at 44° from a and 0.6 at 28° from c). The plasmon is given for light polarised in the direction in which the crystal conducts best. That polarisation's ε₁ first rises through zero at 0.78 eV, but with an ε₂ of 25 that is too damped to count as a plasmon. The lowest zero that is sharp, or has little loss, is the plasmon at 18.41 eV.", "Up to 8 eV, the mean ε₂ of the transitions between bands has a local peak of 17 at 2.4 eV. For light polarised in the direction in which the crystal conducts best, the ε₂ of the transitions between bands is already over 1 at 0.3 eV, the lowest energy that is looked at, so no onset is given. A clear window, in which it stays under 1 just above the plasmon, is looked for only where the plasmon lies under 5 eV.", "At 633 nm, by axis, ε is 0.24 + 16i along b, 9.3 + 6.4i at 31° from a and 15 + 22i at 47° from c. Depending on the polarisation, the reflectance runs from 31 to 50%, a contrast of 19 points.", "The absorption of a small sphere of it in water has no strong, clear peak between 0.5 and 5 eV, but rises to 45 μm² per μm³ by 5 eV. The sphere's plasmon needs ε₁ near −3.5 and a small ε₂.", "From 2.44 eV to 4.60 eV, ε₁ is negative for one polarisation and positive for another, and that is the widest of several such stretches. But to count as hyperbolic it has to be larger in size than ε₂ in both, and no such range is 0.05 eV wide. Within that stretch it comes nearest at 3.04 eV, where ε is −5.4 + 12i at 46° from c and 8.2 + 7.3i at 29° from a."]}, "run_times": {"this_property": ["r²SCAN+rVV10 single point with independent-particle optics (12 atoms, 240 k-points, 120-point k-mesh for the optics, 202 bands, k·p interpolation between the k-points): 76 s on 16 vCPUs (Intel Xeon)."]}}